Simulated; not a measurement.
{"formula": "Sc3Ru3GaGe2", "space_group": "P-62m", "property": "relaxed structure and formation energy", "method": {"name": "r²SCAN", "program": "dft", "known_error": "On alloys and other crystals with few anions or none in our tests, it missed measured formation enthalpies by 0.05 eV per atom and volumes by 1.5% on average. Its competing phases and elements may have used any of our builds. Put on one zero, their energies agreed within 0.13 meV per atom in nine of ten, but about one magnetic run in fifty ended in another state."}, "notes": ["A learned potential took the relaxation's first steps, and DFT finished it. No distortion of lower symmetry was looked for, except any that an order of spins or orbitals brings, so the crystal may be unstable against one.", "The hull is built from a list of measured and predicted phases of these elements, in the same method. Most of those were relaxed by a learned potential and then loosely by DFT, which in a few left the potential's cell as it was.", "In our tests the cohesive energies of 22 transition metals missed by 0.4 eV per atom on average, and a compound carries its elements' errors in proportion.", "The states at the Fermi level are averaged over about 0.1 eV.", "Our list of phases has no other structure of this formula, so none was compared."], "values": {"formation_energy_eV_per_atom": -0.791, "energy_above_hull_meV_per_atom": 0, "cohesive_energy_eV_per_atom": 5.41, "band_gap_eV": 0.0, "states_at_fermi_level_per_eV_per_atom": 0.41, "unenhanced_sommerfeld_coefficient_mJ_per_K2_per_mol_of_atoms": 0.96, "density_g_per_cm3": 7.49, "volume_Å3_per_atom": 16.09, "magnetic_order": "none", "dimensions_of_bonding": 3, "is_polar": false, "nearest_neighbours_Å": {"Ru–Ga": 2.5, "Ru–Ge": 2.63, "Sc–Ge": 2.75}, "neighbours": {"Sc": "4 Ge at 2.75 Å, 1 Ga at 2.76 Å, 6 Ru (2 at 2.96 and 4 at 2.97 Å) and 2 Sc at 3.42 Å", "Ru": "2 Ga at 2.50 Å, 2 Ge at 2.63 Å, 6 Sc (2 at 2.96 and 4 at 2.97 Å) and 2 Ru at 3.15 Å", "Ga": "6 Ru at 2.50 Å and 3 Sc at 2.76 Å", "Ge": "3 Ru at 2.63 Å and 6 Sc at 2.75 Å"}, "shortest_distances_of_other_pairs_Å": {"Ga–Ga": 3.42, "Ge–Ge": 3.42}, "lowest_mixture_of_other_formulas": [{"formula": "ScRuGe", "space_group": "P-62m", "share_of_atoms": 0.667, "formation_energy_eV_per_atom": -0.849, "structure_is_from": "the Materials Project"}, {"formula": "ScRuGa", "space_group": "P-62m", "share_of_atoms": 0.333, "formation_energy_eV_per_atom": -0.665, "structure_is_by_analogy": true}], "energy_above_that_mixture_meV_per_atom": -3}, "structure": {"cell": {"a": 6.997, "c": 3.415}, "sites": [["Sc", "3f", 0.3944, 0, 0], ["Ru", "3g", 0.7399, 0, 0.5], ["Ga", "1a", 0, 0, 0], ["Ge", "2d", "1/3", "2/3", 0.5]], "relaxed_in": "r²SCAN", "before_relaxation": {"source": "a guess, made by putting other elements into another crystal's structure, and relaxing or resizing it with learned potentials", "space_group": "P-62m", "cell": {"a": 7.013, "c": 3.383}, "sites": [["Sc", "3f", 0.3979, 0, 0], ["Ru", "3g", 0.739, 0, 0.5], ["Ga", "1a", 0, 0, 0], ["Ge", "2d", "1/3", "2/3", 0.5]]}}, "notes_on_the_results": {"notes": ["The formation energy is relative to hcp Sc (ferromagnetic in r²SCAN, unlike the real metal; the moments lower that metal by about 40 meV per Sc atom), hcp Ru, α-Ga and diamond Ge.", "The relaxed crystal is itself among the listed phases, one built by analogy with a form of Sc₃Ru₃Ge₂Si.", "No lower state came from starting with parallel spins."]}, "run_times": {"relaxation_and_ground_state": ["The learned potential PET-MAD, first guess at the structure, which DFT may not use (9 atoms): 9 s on 4 vCPUs (AMD EPYC).", "r²SCAN single point, 5 runs (9 atoms): from 10 s (250 k-points, light settings) to 19 s (250 k-points, spin-polarised, light settings) on 4 vCPUs (AMD EPYC), summing to 80 s.", "r²SCAN relaxation (9 atoms, 297 k-points, 5 steps): 24 s on 4 vCPUs (AMD EPYC).", "r²SCAN single point with band energies (9 atoms, 432 k-points, bands at 158 k-points): 14 s on 16 vCPUs (AMD EPYC).", "Together these used 11 vCPU-minutes."]}}